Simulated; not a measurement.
{"fragment": "WOF3", "formula": "WOF3", "face": "W(110)", "about": "Part of a network of reactions for the thermal atomic layer deposition of W on itself. The slab was cut from the crystal at rev-vdW-DF2's lattice (a = 3.172 Å), and is 6.7 Å thick, with its lowest 50% of atoms held. In rev-vdW-DF2's tests of this slab with Cl, CO and an adatom, a finer k-mesh than the energies' moved an energy of adsorption by up to 0.04 eV (2.1%), a wider cell (where the site was the same) by 0.010 eV (0.5%), and more held layers by 0.02 eV (0.8%), where the percentages are of those energies' mean size.", "method": "Plane-wave PAW DFT. rev-vdW-DF2 made the structures and vibrations, from starts that learned potentials proposed, and r²SCAN+rVV10, optB88-vdW and RPBE are single points on those structures. optB88-vdW is close kin to rev-vdW-DF2, so their agreement shows little, and RPBE has no dispersion, so it binds large fragments too weakly. A star marks what is adsorbed. Each fragment is alone in its cell on a clean face, where a film that grows is crowded and rough. Energies are electronic, with no zero-point energy unless they say so. The slab is W64, with its lowest 32 atoms held, in a cell of 1.14 nm² by 22.5 Å, with a dipole correction. Its k-mesh is 3×3 for structures and 3×3 for energies, which are extrapolated from a Gaussian smearing of 0.2 eV. Each energy had a search for lower electronic states. rev-vdW-DF2's also tested for a magnet, and the other methods have spin only where it found one. Free molecules and solids were relaxed in rev-vdW-DF2 too, in cells and meshes of their own, and each method has one cutoff for them and the slab. Atoms count as bonded within 1.22 times the sum of their covalent radii plus 0.1 Å, and hollows of different stacking aren't told apart. Wavenumbers are with the slab held still, so by the reduced mass the stretch of a bond to one of its atoms is too low, by up to about half where that atom is much the lighter.", "search": "The learned potential PET-MAD relaxed 112 starts, which were made by docking it at random sites. It then tried 96 changes to the lowest. Another learned potential relaxed 144 more starts. DFT relaxed 5 of the proposed structures.", "known_errors": ["Against 9 binding energies of H, O and small molecules on Ru, Rh and Ir, derived from measurements, the mean absolute error was 0.33 eV (29% of the mean size) in rev-vdW-DF2, 0.49 (43%) in r²SCAN+rVV10, 0.33 (29%) in optB88-vdW and 0.29 (25%) in RPBE. In rev-vdW-DF2, all of them were too strong. RPBE's error is mostly that of NH₃ and two alkanes, which it binds too weakly or not at all. In rev-vdW-DF2, 7 differences between them of over 0.2 eV (0.61 on average) were 25% off, and 100% had the right sign. So rev-vdW-DF2 missed our pass mark (0.2 eV and 25%, with differences under 50% off and 85% right in sign). Trends between faces are barely tested. No measured case had a halogen, a precursor or a large ligand, or was on Mo or a compound.", "In all 26 whole reactions that were checked against tabulated enthalpies (of metal halides, carbonyls and RuO₄), all four methods put the way from the gaseous precursor to the film too far uphill, by a mean 1.6 to 1.9 eV a molecule (47% to 57% of the mean size). Their spread doesn't show this error, and how it's shared among the steps is unknown.", "A random 75 early fragments were searched again, about three times as hard and from another seed. In rev-vdW-DF2 that found a state over 0.1 eV lower (3% of a mean formation energy) in 6 of them, by at most 0.8 eV. The larger ones among them had had about 50 to 65 starts on PET-MAD, where later ones have 112."], "first_starts_that_became_something_else_on_PET-MAD": {"WOF2* + F*": 10, "WOF* + 2 F*": 1, "WF3* + O*": 1}, "adsorption_energy_eV": {"reaction": "WOF3(g) → WOF3*", "unpaired_electrons_in_the_gas": 1, "rev-vdW-DF2": -4.59, "r²SCAN+rVV10": -5.04, "optB88-vdW": -4.59, "RPBE": -3.29, "range": "1.75 eV, 40% of their mean size (0.45 eV without RPBE)", "signs": "agree"}, "formation_energy_eV": {"reaction": "W(solid) + 3 HF(g) + H2O(g) → WOF3* + 2.5 H2(g)", "rev-vdW-DF2": -4.51, "r²SCAN+rVV10": -4.94, "optB88-vdW": -4.91, "RPBE": -3.46, "range": "1.48 eV, 33% of their mean size (0.43 eV without RPBE)", "signs": "agree"}, "desorption": {"about": "Whole, by detailed balance with an ideal gas, assuming that every collision sticks with no barrier, on 15 sites a nm². It may react sooner. The adsorbate's atoms vibrate harmonically on a rigid slab, with imaginary modes and those under 50 cm⁻¹ raised to that, which understates the entropy of what is loosely bound.", "°C": [200, 300, 400], "rev-vdW-DF2_zero_point_change_on_adsorbing_eV": 0.03, "free_energy_of_adsorption_at_10_Pa_eV": {"rev-vdW-DF2": [-3.07, -2.76, -2.46], "r²SCAN+rVV10": [-3.52, -3.21, -2.91], "optB88-vdW": [-3.07, -2.76, -2.46], "RPBE": [-1.76, -1.46, -1.15]}, "log10_rate_constant_per_s": {"rev-vdW-DF2": [-29.0, -20.6, -14.8], "r²SCAN+rVV10": [-33.8, -24.6, -18.1], "optB88-vdW": [-29.0, -20.6, -14.8], "RPBE": [-15.1, -9.2, -5.0], "range": [18.7, 15.4, 13.1], "range_without_RPBE": [4.8, 4.0, 3.3]}}, "in_rev-vdW-DF2": {"bonded": "W to 4 W; F to 1 W (×2); O to 1 W", "bonds_to_the_slab_Å": {"W1–W(s)": [2.57, 2.87, 3.08, 3.08], "F2–W(s)": [2.23], "F3–W(s)": [2.23], "O5–W(s)": [1.97]}, "own_bonds_Å": {"W1–F2": 2.02, "W1–F3": 2.02, "W1–F4": 1.88, "W1–O5": 1.86}, "bader_charge_e": -1.24, "bader_charges_e": {"W1": 1.77, "F2": -0.69, "F3": -0.69, "F4": -0.63, "O5": -1.0}, "work_function_eV": {"clean": 5.02, "with_it": 5.33}, "d_band_centre_of_the_bonded_atoms_when_clean_eV": 0.0, "largest_move_of_a_slab_atom_Å": 0.12, "wavenumbers_cm-1": "66 79 108 118 162 176 207 242 276 292 457 458 502 633 664", "poses_and_their_eV_above_it_on_the_structures_mesh": [["W to 4 W; F to 1 W (×2); O to 1 W", 0.0], ["W to 4 W; F to 1 W (×2); O to 1 W", 0.12], ["W to 4 W; F to 1 W (×3); O to 1 W", 0.41]], "structure_Å": "W1 0.00 0.00 2.18; F2 1.55 -1.28 2.32; F3 -1.72 1.04 2.32; F4 0.75 1.06 3.55; O5 -1.07 -1.52 2.06; W(s) -1.13 -1.60 0.08; W(s) -1.99 1.09 0.11; W(s) 1.69 -1.51 0.11; W(s) 0.77 1.09 -0.01"}, "run_times": ["a search for a fragment's poses with the learned potential PET-MAD (69 atoms): 334 s on 16 vCPUs (AMD EPYC).", "relaxations with a learned potential, and not DFT (69 atoms): 24 s on one shared H100.", "rev-vdW-DF2 relaxation of a slab, 6 runs (64 to 69 atoms): 78 to 494 s each on 16 vCPUs (AMD EPYC, Intel Xeon).", "rev-vdW-DF2 single point on a slab, with a search for lower electronic states, 3 runs (64 to 69 atoms): 35 to 337 s each on 16 vCPUs (AMD EPYC).", "r²SCAN+rVV10 single point on a slab, with a search for lower electronic states, 2 runs (64 to 69 atoms): 120 to 196 s each on 16 vCPUs (AMD EPYC, Intel Xeon).", "optB88-vdW single point on a slab, with a search for lower electronic states, 2 runs (64 to 69 atoms): 75 to 81 s each on 16 vCPUs (AMD EPYC, Intel Xeon).", "RPBE single point on a slab, with a search for lower electronic states, 2 runs (64 to 69 atoms): 36 to 128 s each on 16 vCPUs (AMD EPYC, Intel Xeon).", "rev-vdW-DF2 force constants of an adsorbate by finite differences in the DFT code (69 atoms): 1,477 s on 16 vCPUs (Intel Xeon)."]}